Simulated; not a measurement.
{"formula": "P2O5", "space_group": "Fdd2", "property": "spin–orbit splittings at the band edges", "method": {"name": "r²SCAN with spin–orbit coupling", "program": "dft", "known_error": "In our tests on 11 semiconductors with no atom heavier than tellurium, r²SCAN's split-off energies were typically 5% under the measured ones (in Carrier and Wei, arXiv:cond-mat/0403409), while its gaps are usually too narrow, and its spin splittings have had only one test against measurement (Sakano et al., arXiv:1205.3005)."}, "notes": ["The bands, and so the gap, were made self-consistent with spin–orbit coupling, with no atom moved.", "The remaining notes are on the crystal's structure and ground state.", "A real form can lie above another if it is made at high pressure or temperature. DFT can also misrank two forms, as r²SCAN puts rutile above anatase, and hcp Co above bcc.", "The gap in r²SCAN is typically 20 to 30% too narrow, by our tests."], "structure": {"cell": {"a": 8.136, "b": 16.367, "c": 5.321}, "sites": [["P", "16b", 0.0801, 0.0753, 0], ["O", "8a", 0, 0, 0.1431], ["O", "16b", 0.071, 0.3636, 0.4747], ["O", "16b", 0.0843, 0.3062, 0.0188]], "relaxed_in": "r²SCAN", "starting_structure": "a measured one from the Crystallography Open Database"}, "values": {"r²SCAN_gap_without_the_coupling_eV": 6.42, "r²SCAN_gap_with_the_coupling_eV": 6.42, "valence_top_at": "Γ", "conduction_bottom_at": "Γ", "valence_spin_splitting_meV": 0, "valence_spin_splitting_coefficient_α_eV_Å": "under 0.05", "conduction_spin_splitting_meV": 0, "conduction_spin_splitting_coefficient_α_eV_Å": "under 0.05"}, "measured": ["Measured on P2O5 (amorphous): optical gap 8.6 eV (UV absorption edge)."], "ground_state": {"method": "r²SCAN", "program": "dft", "energy_above_hull_meV_per_atom": 7, "magnetic_order": "none"}, "notes_on_the_results": {"notes": ["Without the coupling, neither edge is a threefold level that lies clear of the other bands, so no split-off energy is given.", "Spins at the valence edge: the band's two branches lie within 1 meV of each other. Near Γ they have no splitting that is linear in k, or one with a coefficient under 0.05 eV Å.", "Spins at the conduction edge: the band's two branches lie within 1 meV of each other. Near Γ they have no splitting that is linear in k, or one with a coefficient under 0.05 eV Å.", "The remaining notes are on the crystal's structure and ground state.", "The crystal lies 7 meV per atom above another structure of this formula, a measured one (COD 2003536) in space group Pnma, whose strongest bonds, judged by their lengths, form layers."]}, "run_times": {"this_property": ["r²SCAN+SOC single point with band energies (14 atoms, 48 k-points, with a search for the band edges): 72 s on 16 vCPUs (Intel Xeon)."]}}